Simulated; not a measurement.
{"formula": "Ca2CoSbO6", "space_group": "P2_1/c", "property": "relaxed structure and formation energy", "method": {"name": "r²SCAN+U (U = 2.3 eV on Co)", "program": "dft", "known_error": "On oxides and halides with a U in our tests, it missed measured formation enthalpies by 0.03 eV per atom and volumes by 1% on average. Its competing phases and elements may have used any of our builds. Put on one zero, their energies agreed within 0.13 meV per atom in nine of ten, but about one magnetic run in fifty ended in another state."}, "notes": ["A learned potential took the relaxation's first steps, and DFT finished it. No distortion of lower symmetry was looked for, except any that an order of spins or orbitals brings, so the crystal may be unstable against one.", "The values with spin–orbit coupling rest on a further run, with no atom moved and the spins started along c. All the others leave it out.", "The hull is built from a list of measured and predicted phases of these elements, in the same method. Most of those were relaxed by a learned potential and then loosely by DFT, which in a few left the potential's cell as it was.", "The energies of the metals with a U, and of O₂, F₂ and Cl₂, each have a shift that is fitted to measured formation enthalpies.", "A label such as O1 counts that element's sites, in the structure's order.", "The formation energy is relative to fcc Ca, Co's fitted energy, rhombohedral Sb and O₂'s fitted energy.", "Our list of phases has no other structure of this formula, so none was compared.", "Its gap is called direct or indirect in the zone of the magnetic cell, which is twice as large as the crystal's primitive cell and folds its bands.", "In our tests on oxides, the gap in r²SCAN with a U missed measured ones by 0.5 eV on average, and was about as often too wide as too narrow.", "r²SCAN+U can choose the wrong magnetic order, or give one to a crystal that really has none."], "caution": "Some of these results are doubtful; see the notes after them.", "structure": {"cell": {"a": 5.37, "b": 5.547, "c": 9.397, "beta": 124.2}, "sites": [["Ca", "4e", 0.235, 0.0523, 0.749], ["Co", "2a", 0, 0, 0], ["Sb", "2d", 0.5, 0, 0.5], ["O", "4e", 0.1583, 0.2009, 0.4518], ["O", "4e", 0.2465, 0.7035, 0.4534], ["O", "4e", 0.3462, 0.0274, 0.2544]], "relaxed_in": "r²SCAN+U (U = 2.3 eV on Co)", "before_relaxation": {"source": "a calculated one from the Alexandria database", "space_group": "P2_1/c", "cell": {"a": 5.427, "b": 5.6, "c": 9.497, "beta": 124.17}, "sites": [["Ca", "4e", 0.2349, 0.0524, 0.7491], ["Co", "2a", 0, 0, 0], ["Sb", "2d", 0.5, 0, 0.5], ["O", "4e", 0.1557, 0.2021, 0.4501], ["O", "4e", 0.2442, 0.7029, 0.4524], ["O", "4e", 0.3481, 0.0296, 0.254]]}}, "values": {"formation_energy_eV_per_atom": -2.298, "energy_above_hull_meV_per_atom": 39, "band_gap_eV": 1.67, "gap_is_direct": true, "least_direct_gap_eV": 1.67, "density_g_per_cm3": 5.12, "volume_Å3_per_atom": 11.58, "magnetic_order": "antiferromagnetic", "kind_of_order_is_decided_in_this_method": false, "net_moment_μB_per_formula_unit": 0.0, "formation_energy_with_spin_orbit_eV_per_atom": -2.294, "band_gap_with_spin_orbit_eV": 1.65, "dimensions_of_bonding": 3, "is_polar": false, "nearest_neighbours_Å": {"Co–O": 1.97, "Sb–O": 1.97, "Ca–O": 2.31}, "neighbours": {"Ca": "8 O at 2.31 to 2.74 Å [1 more O at 3.13 Å]", "Co": "6 O (2 at 1.97, 2 at 2.03 and 2 at 2.05 Å) [CoO₆ octahedron]", "Sb": "6 O (4 at 1.97 and 2 at 2.02 Å) [SbO₆ octahedron]", "O1": "1 Sb at 1.97 Å, 1 Co at 2.03 Å (Sb–O–Co 150°) and 3 Ca (1 at 2.35, 1 at 2.56 and 1 at 2.71 Å)", "O2": "1 Co at 1.97 Å, 1 Sb at 2.02 Å (Co–O–Sb 151°) and 3 Ca (1 at 2.36, 1 at 2.57 and 1 at 2.74 Å)", "O3": "1 Sb at 1.97 Å, 1 Co at 2.05 Å (Sb–O–Co 150°) and 2 Ca at 2.31 and 2.40 Å"}, "shortest_distances_of_other_pairs_Å": {"Ca–Co": 3.15, "Ca–Sb": 3.16, "Ca–Ca": 3.76, "Co–Sb": 3.86}, "lowest_mixture_of_other_formulas": [{"formula": "Ca2Sb2O7", "space_group": "Imma", "share_of_atoms": 0.55, "formation_energy_eV_per_atom": -2.454, "structure_is_from": "the Materials Project"}, {"formula": "CaCo2O4", "space_group": "Pmmn", "share_of_atoms": 0.35, "formation_energy_eV_per_atom": -1.879, "structure_is_from": "the Materials Project"}, {"formula": "CaO", "space_group": "Fm-3m", "share_of_atoms": 0.1, "formation_energy_eV_per_atom": -3.293, "structure_is_from": "the Materials Project"}], "energy_above_that_mixture_meV_per_atom": 39}, "notes_on_the_results": {"notes": ["Through its 8 O, Ca shares faces with 1 Co and 1 Sb, edges with 4 Ca, 2 Co and 2 Sb, and corners with 6 Ca, 1 Co and 1 Sb. Through its 6 O, Co shares faces with 2 Ca, edges with 4 Ca, and corners with 2 Ca and 6 Sb. Through its 6 O, Sb shares faces with 2 Ca, edges with 4 Ca, and corners with 2 Ca and 6 Co.", "Occupations of the d shells' natural orbitals, out of 1 for each spin, with U = 2.3 eV on Co: Co, majority 1.00 × 3, 0.99 × 2 and minority 1.00, 0.37, 0.22, 0.16, 0.14.", "The electrons with a U may settle in several states, and this is the lowest that a search found in this cell."]}, "run_times": {"relaxation_and_ground_state": ["The learned potential PET-OMat, first guess at the structure, which DFT may not use (20 atoms): 9 s on 4 vCPUs (AMD EPYC).", "r²SCAN+U single point, 8 runs (20 atoms): from 14 s (36 k-points, light settings) to 42 s (36 k-points, spin-polarised) on 4 vCPUs (AMD EPYC), summing to 4.0 min.", "r²SCAN+U single point, 13 runs: from 12 s (20 atoms, 36 k-points, spin-polarised, light settings) to 77 s (40 atoms, 84 k-points, spin-polarised) on 16 vCPUs (AMD EPYC), summing to 5.6 min.", "r²SCAN+U search for the lowest filling of the orbitals (20 atoms, 12 k-points, spin-polarised, light settings): 4.3 min on 4 vCPUs (AMD EPYC).", "r²SCAN+U search for the lowest filling of the orbitals (40 atoms, 8 k-points, spin-polarised, light settings): 32 s on 16 vCPUs (AMD EPYC).", "r²SCAN+U relaxation, 2 runs (20 atoms, 36 k-points): 11 s (6 steps) and 31 s (spin-polarised, 13 steps) on 16 vCPUs (AMD EPYC).", "r²SCAN+U single point with band energies, 3 runs (40 atoms, spin-polarised): from 29 s (16 k-points, bands at 12 k-points) to 1.9 min (96 k-points, bands at 68 k-points) on 16 vCPUs (AMD EPYC), summing to 3.6 min.", "r²SCAN+U+SOC single point with band energies (40 atoms, 16 k-points, bands at 12 k-points): 10 min on 16 vCPUs (AMD EPYC).", "Together these used 6.1 vCPU-hours."]}}